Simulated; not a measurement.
{"formula": "Pd5Cu2Te", "space_group": "I4/mmm", "property": "plasma frequency and Fermi velocity", "method": {"name": "r²SCAN", "program": "The DFT code and BoltzTraP2 26.3.1", "known_error": "In our tests on 28 metals, its plasma frequencies missed the measured ones by 13% in the median and were mostly too high, most of all in the magnets Fe and FeSn, at 1.7 and 2.6 times the measured."}, "notes": ["BoltzTraP2 interpolated the bands from 1063 irreducible k-points. The sums over the Fermi surface are at 300 K, without spin–orbit coupling. The plasma frequency is Drude's, unscreened. All electrons are taken to have one mean free path λ, which isn't calculated. Correlations that make electrons heavier are left out."], "values": {"plasma_frequency_eV": 2.74, "rms_fermi_velocity_1e5_m_per_s": 3.48, "resistivity_times_mean_free_path_1e-16_ohm_m2": 26.0, "lowest_plasma_frequency_eV": 2.68, "highest_plasma_frequency_eV": 2.85, "resistivity_times_mean_free_path_along_best_axis_1e-16_ohm_m2": 24.7, "resistivity_times_mean_free_path_along_worst_axis_1e-16_ohm_m2": 26.7}, "structure": {"cell": {"a": 5.708, "c": 7.349}, "sites": [["Pd", "2a", 0, 0, 0], ["Pd", "8f", 0.25, 0.25, 0.25], ["Cu", "4c", 0, 0.5, 0], ["Te", "2b", 0, 0, 0.5]], "relaxed_in": "r²SCAN", "starting_structure": "a calculated one from the Alexandria database"}, "ground_state": {"method": "r²SCAN", "program": "dft", "energy_above_hull_meV_per_atom": 57, "magnetic_order": "none"}, "notes_on_the_results": {"notes": ["The plasma frequency is 2.68 eV in the ab plane and 2.85 along c, with a root mean square of 2.74. On their own k-mesh, these sums have 0.35 states per eV and atom at the Fermi level.", "The resistivity times λ is 26.7 × 10⁻¹⁶ Ω m² in the ab plane and 24.7 along c, with a harmonic mean of 26.0."]}, "run_times": {"this_property": ["r²SCAN single point with band energies, 2 runs (8 atoms, 7×7×7 k-mesh): 24 s (bands at 66 k-points) and 36 s (bands at 163 k-points) on 4 vCPUs (AMD EPYC).", "r²SCAN single point with band energies, 5 runs (8 atoms, 7×7×7 k-mesh): from 9 s (bands at 405 k-points) to 19 s (bands at 1,063 k-points) on 16 vCPUs (AMD EPYC), summing to 72 s.", "BoltzTraP2, band interpolation and Boltzmann transport, 4 runs (8 atoms, 6 bands): from 5 s (66 irreducible k-points) to 15 s (1,063 irreducible k-points) on 4 vCPUs (AMD EPYC), summing to 34 s.", "Together these used 25 vCPU-minutes."]}}